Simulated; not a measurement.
{"formula": "ZrSe3", "space_group": "P2_1/m", "property": "point defect", "of": {"defect": "F on Se's site", "site": ["Se", "2e", 0.737, 0.25, 0.4456]}, "method": {"name": "r²SCAN+rVV10 supercell at one k-point, searched from several starting structures in PBEsol, corrected for its size, and set against HSE06's band edges", "program": "VASP 6.6.1, with our DFT code for the band edges and the permittivity, and pydefect 0.10.1 for the correction", "known_error": "Twenty donors' levels were 0.15 eV from measured ones on average, but the seven deeper than 0.1 eV were 0.4 off and the worst 1.4; formation energies were 0.5 eV off for Schottky and Frenkel pairs, nearly all in halides, and a like calculation of neutral oxygen vacancies was 0.8 eV off."}, "notes": ["Charges from +1 to −3 were calculated, in a supercell of 48 atoms whose images lie 10.3 Å apart. There, at one mean-value k-point, away from Γ, VASP relaxed 19 defect structures with PBEsol, and then, with r²SCAN+rVV10, the best at each charge that the defect held. A relaxation stops, often at its first step in the second functional, once it is predicted to gain under 4 meV more in the first or 8 meV in the second, and that gain is counted. One that runs out of steps may have up to 50 meV left. The size correction (after Kumagai and Oba) uses a static permittivity of 6.9 to 17.4 by axis. Of three sites it is on the one that is lowest at a charge of +1, by 0.68 and 0.71 eV in PBEsol. Its other charges were started only there, and on another site its levels may differ.", "F₂ is taken as no richer than at 1000 K and 1 bar, and all else is at 0 K.", "A DX centre isn't ruled out, since the search has missed that deep state of charge −1 in other such donors. Only the nearest neighbours are listed, so longer bonds may be left out."], "caution": "Some of these results are doubtful; see the notes after them.", "structure": {"cell": {"a": 5.438, "b": 3.762, "c": 9.494, "beta": 97.56}, "sites": [["Zr", "2e", 0.2144, 0.25, 0.3435], ["Se", "2e", 0.0446, 0.25, 0.8267], ["Se", "2e", 0.6141, 0.25, 0.8326], ["Se", "2e", 0.737, 0.25, 0.4456]], "relaxed_in": "r²SCAN+rVV10", "starting_structure": "a measured one from the Crystallography Open Database"}, "values": {"host_band_gap_eV": 1.04, "stable_charges": [1, 0], "further_charges_may_be_stable": true, "transition_levels": [{"charges": "+1/0", "above_valence_band_eV": 1.0, "below_conduction_band_eV": 0.04, "kind": "shallow donor"}], "formation_energy_with_fermi_level_at_valence_band_top_eV": {"+1": 0.76, "0": 1.76}, "formation_energy_with_fermi_level_in_mid_gap_eV": 1.28, "growth_for_these_energies": {"favours_the_defect": "most", "chemical_potentials_from_elements_at_0_K_eV": {"F": -4.06, "Se": -0.26}, "in_equilibrium_with": ["solid ZrSe₂ from the Materials Project", "solid ZrF₄ from the Materials Project"]}}, "ground_state": {"method": "r²SCAN+rVV10", "program": "our DFT code", "energy_above_hull_meV_per_atom": 0, "magnetic_order": "none"}, "notes_on_the_results": {"notes": ["Aligned by the mean electrostatic potential, HSE06's valence-band top lies 0.21 eV below r²SCAN+rVV10's, and its conduction-band bottom 0.22 eV above r²SCAN+rVV10's, whose gap is 0.61 eV with the supercell's settings. Unless it is said below, a deep level stays put while those edges move, so its depth changes by that edge's shift.", "The level (+1/0) is shallow: no deeper state of its electron was found by a search that began in PBEsol, and a hydrogen-like model with a calculated band mass of 0.42 free-electron masses binds it by roughly 0.042 eV.", "At a charge of +1, it has 2 Zr at 2.22 Å, where Se had 4 Zr at 2.73 to 2.89 Å, and lies 0.7 Å off the site.", "With the Fermi level at the valence-band top, the formation energy is 3.05 eV at a charge of −1 and 4.64 eV at −2. By these runs those charges are never stable, and in a larger cell the defect may not keep them.", "The remaining notes are on the crystal's structure and ground state.", "At its size, the gap in r²SCAN+rVV10 is typically 20 to 40% too narrow, by our tests, and can be under half the real one."]}, "run_times": {"this_property": ["Our DFT code, r²SCAN single point, 2 runs (8 atoms): 15 s (48 k-points) and 20 s (210 k-points) on 4 vCPUs (Intel Xeon).", "Our DFT code, r²SCAN single point with band energies (8 atoms, 120 k-points, bands at 191 k-points): 21 s on 16 vCPUs (Intel Xeon).", "Our DFT code, r²SCAN single point with band energies, 4 runs (8 atoms, 120 k-points): from 7 s (bands at 4 k-points) to 17 s (bands at 29 k-points) on 4 vCPUs, summing to 49 s.", "Our DFT code, HSE06 single point with band energies (8 atoms, 80 k-points, bands at 4 k-points): 56 s on 16 vCPUs (AMD EPYC).", "Our DFT code, r²SCAN DFPT Γ-point phonons, permittivity and Born charges with their ground state (8 atoms, 120 k-points, 480-point k-mesh for the density and further k-points of its own for the field's response): 7.6 min on 16 vCPUs (Intel Xeon).", "pydefect, finite-size charge corrections, 19 runs: 2 to 3 s each on 4 vCPUs (AMD EPYC), summing to 50 s.", "Its runs, timed or not, include those on the perfect crystal, and any on an element, but not those behind its hull of competing phases."]}}